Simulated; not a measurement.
{"formula": "BaZnIn", "space_group": "P-6m2", "property": "plasma frequency and Fermi velocity", "method": {"name": "r²SCAN", "program": "The DFT code and BoltzTraP2 26.3.1", "known_error": "In our tests on 28 metals, its plasma frequencies missed the measured ones by 13% in the median and were mostly too high, most of all in the magnets Fe and FeSn, at 1.7 and 2.6 times the measured."}, "notes": ["BoltzTraP2 interpolated the bands from 1120 irreducible k-points. The sums over the Fermi surface are at 300 K, without spin–orbit coupling. The plasma frequency is Drude's, unscreened. All electrons are taken to have one mean free path λ, which isn't calculated. Correlations that make electrons heavier are left out."], "values": {"plasma_frequency_eV": 3.41, "rms_fermi_velocity_1e5_m_per_s": 5.77, "resistivity_times_mean_free_path_1e-16_ohm_m2": 26.4, "lowest_plasma_frequency_eV": 2.56, "highest_plasma_frequency_eV": 4.66, "resistivity_times_mean_free_path_along_best_axis_1e-16_ohm_m2": 13.3, "resistivity_times_mean_free_path_along_worst_axis_1e-16_ohm_m2": 52.0}, "structure": {"cell": {"a": 4.96, "c": 4.401}, "sites": [["Ba", "1a", 0, 0, 0], ["Zn", "1d", "1/3", "2/3", 0.5], ["In", "1f", "2/3", "1/3", 0.5]], "relaxed_in": "r²SCAN", "starting_structure": "a calculated one from the Alexandria database"}, "ground_state": {"method": "r²SCAN", "program": "dft", "energy_above_hull_meV_per_atom": 65, "magnetic_order": "none"}, "notes_on_the_results": {"notes": ["The plasma frequency is 2.56 eV in the ab plane and 4.66 along c, with a root mean square of 3.41. On their own k-mesh, these sums have 0.42 states per eV and atom at the Fermi level.", "The resistivity times λ is 52.0 × 10⁻¹⁶ Ω m² in the ab plane and 13.3 along c, with a harmonic mean of 26.4.", "The remaining notes are on the crystal's structure and ground state.", "Another structure of this formula, one from Alexandria in space group C2/m, lies 10 meV per atom below the crystal."]}, "run_times": {"this_property": ["r²SCAN single point with band energies, 6 runs (3 atoms, 576 k-points): from 17 s (bands at 84 k-points) to 24 s (bands at 320 k-points) on 4 vCPUs (Intel Xeon), summing to 1.9 min.", "r²SCAN single point with band energies (3 atoms, 576 k-points, bands at 1,120 k-points): 13 s on 16 vCPUs (Intel Xeon).", "BoltzTraP2, band interpolation and Boltzmann transport, 4 runs (3 atoms, 4 bands): from 7 s (84 irreducible k-points) to 17 s (1,120 irreducible k-points) on 4 vCPUs (AMD EPYC), summing to 44 s.", "Together these used 14 vCPU-minutes."]}}